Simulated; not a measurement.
{"formula": "Cs3Bi2I6Cl3", "space_group": "P-3m1", "property": "the gap and the moments in HISS, a hybrid with two range separations", "method": {"name": "a middle-range hybrid, starting from the crystal as relaxed in r²SCAN+rVV10", "program": "dft", "run_in": "HISS", "in_general": "HISS has exact exchange only at middle range (Lucero et al., 2012). Spin–orbit coupling and zero-point motion are left out. Allowing for those, in our tests it usually beat HSE06 in main-group semiconductors above 1.5 eV (tetrahedral ones mostly within 0.3), copper and silver halides, and wide-gap ionic crystals, though there it stays too narrow. Narrower gaps were too wide, and transition-metal oxides' by up to 3 eV. The DFT code gives the levels and the moments, and our own scripts find the band edges among them.", "caveats": ["Spin–orbit coupling, which is left out, may narrow this gap. In our tests on 266 insulators with bismuth, pooled over methods from PBE and r²SCAN to hybrids and G₀W₀, it took 0.45 eV off the gap in the median, and up to 1.7.", "The authors of HISS fitted its three parameters partly to the band gaps of a small set of solids, and this crystal may have been among them."]}, "notes": ["The DFT code calculated the crystal as relaxed in r²SCAN+rVV10, with no atom moved, in HISS, which has exact exchange only at middle range, on PBE: at most 36%, where two electrons are 0.8 Å apart, and none where they meet or are far apart."], "structure": {"cell": {"a": 8.231, "c": 9.941}, "sites": [["Cs", "1a", 0, 0, 0], ["Cs", "2d", "1/3", "2/3", 0.3148], ["Bi", "2d", "1/3", "2/3", 0.8353], ["I", "6i", 0.163, 0.837, 0.67], ["Cl", "3e", 0.5, 0, 0]], "relaxed_in": "r²SCAN+rVV10", "starting_structure": "a calculated one, made by putting other elements into a structure from the Materials Project or the Crystallography Open Database and relaxing it with the learned potential PET-OMat"}, "values": {"band_gap_by_HISS_in_eV": 2.87, "excess_of_the_least_direct_gap_over_the_band_gap_by_HISS_in_eV": 0.03}, "notes_on_the_results": {"notes": ["Band gap (HISS): 2.87 eV, indirect, from a point near k = (0.12, 0.08, 0) to Γ. At their nearest, the two edges' k-points lie 0.15 Å⁻¹ apart. The least direct gap is 2.89 eV, at Γ. Spin–orbit coupling, which is left out, may narrow this gap. In our tests on 266 insulators with bismuth, pooled over methods from PBE and r²SCAN to hybrids and G₀W₀, it took 0.45 eV off the gap in the median, and up to 1.7. r²SCAN+rVV10's own gap is 2.26 eV, and its least direct gap is 2.29 eV. Here k is in the reciprocal axes of the conventional cell."]}, "run_times": {"this_calculation": ["HISS single point with band energies (14 atoms, 18 k-points, bands at 4 k-points): 4.6 min on 16 vCPUs (Intel Xeon)."]}}